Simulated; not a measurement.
{"formula": "Cd2Sn2AsP3", "space_group": "C2", "property": "point defect", "of": {"defect": "P vacancy", "site": ["P", "4c", 0.2505, 0.2596, 0.7409]}, "method": {"name": "r²SCAN+rVV10 supercell at one k-point, searched from several starting structures in PBEsol, corrected for its size, and set against HSE06's band edges", "program": "VASP 6.6.1, with our DFT code for the band edges and the permittivity, and pydefect 0.10.1 for the correction", "known_error": "Seven anion vacancies' levels were 0.6 eV from measured ones on average; formation energies were 0.5 eV off for Schottky and Frenkel pairs, nearly all in halides, and a like calculation of neutral oxygen vacancies was 0.8 eV off."}, "notes": ["Charges from +3 to −3 were calculated, in a supercell of 48 atoms whose images lie 11.1 Å apart. There, at one mean-value k-point, away from Γ, VASP relaxed 19 defect structures with PBEsol, and then, with r²SCAN+rVV10, the best at each charge that the defect held. A relaxation stops, often at its first step in the second functional, once it is predicted to gain under 4 meV more in the first or 8 meV in the second, and that gain is counted. One that runs out of steps may have up to 50 meV left. The size correction (after Kumagai and Oba) uses a static permittivity of 13.9 to 14.3 by axis. Of two sites it is on the one that is lowest at a charge of +3, by 0.24 eV in PBEsol. Its other charges were started only there, and on another site its levels may differ."], "caution": "Some of these results are doubtful; see the notes after them.", "values": {"host_band_gap_eV": 0.97, "stable_charges": [1, 0, -1], "further_charges_may_be_stable": true, "transition_levels": [{"charges": "+1/0", "above_valence_band_eV": null, "below_conduction_band_eV": null}, {"charges": "0/-1", "above_valence_band_eV": 0.72, "below_conduction_band_eV": 0.24}], "formation_energy_with_fermi_level_at_valence_band_top_eV": {"+1": null, "0": 1.38, "-1": 2.11, "-2": 3.64}, "formation_energy_with_fermi_level_in_mid_gap_eV": 1.38, "growth_for_these_energies": {"favours_the_defect": "most", "chemical_potentials_from_elements_at_0_K_eV": {"P": -0.33}, "in_equilibrium_with": ["elemental Cd", "elemental Sn", "solid CdSnP₂ from the Materials Project"]}, "opposite_growth": {"chemical_potentials_from_elements_at_0_K_eV": {"P": -0.06}, "in_equilibrium_with": ["solid CdSnAs₂ from the Materials Project", "solid CdSnP₂ from the Materials Project", "solid SnAs from the Materials Project", "solid CdP₄ from the Materials Project"], "adds_to_formation_energy_eV": 0.27}, "unpaired_electrons": {"+1": 0, "0": 1, "-1": 0}}, "structure": {"cell": {"a": 13.079, "b": 5.939, "c": 5.977, "beta": 116.97}, "sites": [["Cd", "4c", 0.1297, 0, 0.8697], ["Sn", "4c", 0.1256, 0.511, 0.3785], ["As", "2a", 0, 0.2561, 0], ["P", "2b", 0, 0.751, 0.5], ["P", "4c", 0.2505, 0.2596, 0.7409]], "relaxed_in": "r²SCAN+rVV10", "starting_structure": "a calculated one from the Open Quantum Materials Database"}, "ground_state": {"method": "r²SCAN+rVV10", "program": "our DFT code", "energy_above_hull_meV_per_atom": 2, "magnetic_order": "none"}, "notes_on_the_results": {"notes": ["Aligned by the mean electrostatic potential, HSE06's valence-band top lies 0.22 eV below r²SCAN+rVV10's, and its conduction-band bottom 0.16 eV above r²SCAN+rVV10's, whose gap is 0.59 eV with the supercell's settings. These values leave out spin–orbit coupling, which narrows the ground state's gap by 0.02 eV. Unless it is said below, a deep level stays put while those edges move, so its depth changes by that edge's shift.", "It isn't clear whether one of its orbitals shifts with a band edge from r²SCAN to HSE06, which leaves its donor level (between 0.50 and 0.93 eV below the conduction-band bottom) unsettled.", "At a charge of +1, its 2 nearest Sn (at first 2.52 Å away) move about 0.3 Å inwards, and its 2 nearest Cd (at first 2.57 Å away) move about 0.4 Å outwards. At a charge of 0, with one unpaired electron and 62% of the atoms' spin on two Sn, one As and one P, its 2 nearest Sn (at first 2.52 Å away) move about 0.35 Å inwards, and its 2 nearest Cd (at first 2.57 Å away) move about 0.35 Å outwards. At a charge of −1, its 2 nearest Sn (at first 2.52 Å away) move about 0.35 Å inwards, and its 2 nearest Cd (at first 2.57 Å away) move by up to 0.3 Å outwards and 0.6 Å inwards.", "These energies put the crystal 2 meV per atom above its competing phases of other formulas, which is within the functional's error, so it is taken as level with them, which narrows the chemical potentials' range or fixes them.", "At a charge of +1 the defect can capture an electron from the conduction-band bottom, which frees 0.50 eV. Its luminescence isn't settled, since its level (+1/0) turns on whether one of its orbitals moves with a band edge, which is in doubt, so these numbers are only for information. The atoms then move, by 3.6 amu^½ Å in mass-weighted distance, and give 0.15 eV to phonons, so the emission peaks at 0.34 eV. Of that relaxation, 0.03 eV is the correction for the cell's size, mostly for the ions' polarisation beyond it. The motion and its forces are only those within the cell. By the forces that set off that motion, the phonons' mean energy is 21 meV, and so the Huang–Rhys factor is 7.3. That makes the band 0.13 eV wide at half its height in the cold, and 0.22 eV at 300 K. The two states' parabolas cross 0.19 eV up, which is the classical barrier to capture without light. Any error in HSE06's gap passes into these energies.", "A separate search, for the crystal's doping limits, found this defect lower, with a formation energy at the valence-band top of 1.90 eV at a charge of −1, though perhaps on another site. So a stable charge or a level may be missing or wrong here.", "These numbers aren't settled, and are only for information. With the Fermi level at the valence-band top, the formation energy came out at 0.91 eV at a charge of +1. Counted from the valence-band top, the runs put the level (+1/0) at 0.47 eV.", "With the Fermi level at the valence-band top, the formation energy is 5.16 eV at a charge of −3. By these runs that charge is never stable, and in a larger cell the defect may not keep it.", "The remaining notes are on the crystal's structure and ground state.", "At its size, the gap in r²SCAN+rVV10 is typically 20 to 40% too narrow, by our tests, and can be under half the real one."]}, "run_times": {"this_property": ["Our DFT code, r²SCAN single point, 2 runs (8 atoms): 12 s (48 k-points) and 27 s (200 k-points) on 4 vCPUs.", "Our DFT code, r²SCAN single point with band energies, 2 runs (8 atoms, 128 k-points): 17 s (bands at 5 k-points) and 34 s (bands at 194 k-points) on 4 vCPUs (Intel Xeon 6975P-C).", "Our DFT code, HSE06 single point (8 atoms, 75 k-points): 68 s on 16 vCPUs (AMD EPYC).", "Our DFT code, r²SCAN single point with band energies (8 atoms, 5×5×5 k-mesh, bands at 4 k-points): 10 s on 4 vCPUs (Intel Xeon 6975P-C).", "Our DFT code, r²SCAN DFPT Γ-point phonons, permittivity and Born charges with their ground state (8 atoms, 200 k-points, further k-points of its own for the field's response): 20 min on 4 vCPUs (Intel Xeon Platinum 8259CL).", "pydefect, finite-size charge corrections, 21 runs: 2 to 4 s each on 4 vCPUs (AMD EPYC), summing to 75 s.", "Its runs, timed or not, include those on the perfect crystal, and any on an element, but not those behind its hull of competing phases."]}}